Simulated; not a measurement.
{"formula": "MnRhO4", "space_group": "P2_1/c", "property": "Bader charges", "method": {"name": "r²SCAN+U (U = 1.7 eV on Mn), with Bader's analysis of the density", "program": "our DFT code", "known_error": "In our tests on over 100 crystals, our DFT code's and VASP's mean charges of an element differed by 0.01 e in the median, and by about 0.3 e at most, in perchlorates, where our DFT code's match a calculation with all the electrons."}, "notes": ["Sites are numbered by element in the order of the structure's list, and are given only where an element's atoms differ by 0.05 e or more.", "A Bader charge is not an oxidation state: in a salt it's usually smaller, and in an alloy it also counts how the atoms share the space.", "Our own script averages the atoms' charges, and gives any maximum of the density on a bond between two like atoms of a non-metal or metalloid to those atoms.", "Electrons between the atoms, as in an electride, count as an atom's unless the density has a maximum there.", "The remaining notes are on the crystal's structure and ground state.", "r²SCAN+U can choose the wrong magnetic order, or give one to a crystal that really has none."], "caution": "The crystal's structure or ground state is in some doubt; see the notes after the results.", "values": {"mean_charges_e": {"Mn": 2.05, "Rh": 1.73, "O": -0.94}, "charges_of_unlike_sites_e": {"O1": -0.98, "O2": -0.91}, "mean_basin_volumes_Å3": {"Mn": 6.7, "Rh": 10.5, "O": 10.5}}, "structure": {"cell": {"a": 5.375, "b": 4.422, "c": 5.382, "beta": 112.69}, "sites": [["Mn", "2a", 0, 0, 0], ["Rh", "2d", 0.5, 0, 0.5], ["O", "4e", 0.1494, 0.2137, 0.3294], ["O", "4e", 0.3357, 0.6968, 0.6447]], "relaxed_in": "r²SCAN+U (U = 1.7 eV on Mn)", "starting_structure": "a calculated one from the Alexandria database"}, "ground_state": {"method": "r²SCAN+U", "program": "our DFT code", "energy_above_hull_meV_per_atom": 21, "magnetic_order": "ferrimagnetic", "kind_of_order_is_decided_in_this_method": false}, "notes_on_the_results": {"notes": ["The remaining notes are on the crystal's structure and ground state.", "The magnetic order is undecided, since the lowest states are too close to rank with confidence.", "The crystal comes out as a metal with its U, which suits insulators: a U favours moments, and an order of charges or orbitals that would open a gap can be missed.", "The ground state leaves out spin–orbit coupling, which is strong on Rh, and can change or remove the moments, and with them the order and any gap."]}, "run_times": {"this_property": ["Our DFT code, r²SCAN+U single point with Bader charges (12 atoms, 720 k-points, spin-polarised): 55 s on 16 vCPUs (AMD EPYC)."]}}